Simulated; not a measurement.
{"formula": "Rb2CuZnF6", "space_group": "P4/mmm", "property": "relaxed structure and formation energy", "method": {"name": "r²SCAN", "program": "dft", "known_error": "On oxides and halides in our tests, it missed measured formation enthalpies by 0.07 eV per atom and volumes by 1% on average. Its competing phases and elements may have used any of our builds. Put on one zero, their energies agreed within 0.13 meV per atom in nine of ten, but about one magnetic run in fifty ended in another state."}, "notes": ["A learned potential took the relaxation's first steps, and DFT finished it. No distortion of lower symmetry was looked for, except any that an order of spins or orbitals brings, so the crystal may be unstable against one.", "The hull is built from a list of measured and predicted phases of these elements, in the same method. Most of those were relaxed by a learned potential and then loosely by DFT, which in a few left the potential's cell as it was.", "In our tests the cohesive energies of 22 transition metals missed by 0.4 eV per atom on average, and a compound carries its elements' errors in proportion.", "The states at the Fermi level are averaged over about 0.1 eV.", "A label such as F1 counts that element's sites, in the structure's order.", "The formation energy is relative to bcc Rb, fcc Cu, hcp Zn and F₂ molecules.", "Our list of phases has no other structure of this formula, so none was compared.", "Without a U, r²SCAN can turn an insulating oxide or halide with moments into a metal.", "r²SCAN can give a metal moments that are too large, or that the real one lacks, and can choose the wrong order."], "caution": "Some of these results are doubtful; see the notes after them.", "values": {"formation_energy_eV_per_atom": -2.576, "energy_above_hull_meV_per_atom": 22, "cohesive_energy_eV_per_atom": 3.79, "band_gap_eV": 0.0, "states_at_fermi_level_per_eV_per_atom": 0.11, "unenhanced_sommerfeld_coefficient_mJ_per_K2_per_mol_of_atoms": 0.27, "density_g_per_cm3": 5.02, "volume_Å3_per_atom": 13.69, "magnetic_order": "antiferromagnetic", "kind_of_order_is_decided_in_this_method": false, "net_moment_μB_per_formula_unit": 0.0, "dimensions_of_bonding": 3, "is_polar": false, "nearest_neighbours_Å": {"Cu–F": 2.0, "Zn–F": 2.06, "Rb–F": 2.87}, "neighbours": {"Rb": "12 F (4 at 2.87 and 8 at 2.91 Å) [RbF₁₂ cuboctahedron]", "Cu": "6 F (2 at 2.00 and 4 at 2.06 Å) [CuF₆ octahedron]", "Zn": "6 F at 2.06 Å [ZnF₆ octahedron]", "F1": "2 Zn at 2.06 Å (180° apart) and 4 Rb at 2.91 Å", "F2": "2 Cu at 2.06 Å (180° apart) and 4 Rb at 2.87 Å", "F3": "1 Cu at 2.00 Å, 1 Zn at 2.06 Å (Cu–F–Zn 180°) and 4 Rb at 2.91 Å"}, "shortest_distances_of_other_pairs_Å": {"Rb–Cu": 3.53, "Rb–Zn": 3.56, "Rb–Rb": 3.99}, "lowest_mixture_of_other_formulas": [{"formula": "RbCuF3", "space_group": "I4/mcm", "share_of_atoms": 0.5, "formation_energy_eV_per_atom": -2.38, "structure_is_from": "the Materials Project"}, {"formula": "RbZnF3", "space_group": "Pm-3m", "share_of_atoms": 0.5, "formation_energy_eV_per_atom": -2.817, "structure_is_by_analogy": true}], "energy_above_that_mixture_meV_per_atom": 22}, "structure": {"cell": {"a": 4.11, "c": 8.106}, "sites": [["Rb", "2g", 0, 0, 0.2464], ["Cu", "1c", 0.5, 0.5, 0], ["Zn", "1d", 0.5, 0.5, 0.5], ["F", "2e", 0, 0.5, 0.5], ["F", "2f", 0, 0.5, 0], ["F", "2h", 0.5, 0.5, 0.2464]], "relaxed_in": "r²SCAN", "before_relaxation": {"source": "a calculated one, made by putting other elements into a structure from the Materials Project or the Crystallography Open Database and relaxing it with the learned potential PET-OMat", "space_group": "P4/mmm", "cell": {"a": 4.169, "c": 8.321}, "sites": [["Rb", "2g", 0, 0, 0.2455], ["Cu", "1c", 0.5, 0.5, 0], ["Zn", "1d", 0.5, 0.5, 0.5], ["F", "2e", 0, 0.5, 0.5], ["F", "2f", 0, 0.5, 0], ["F", "2h", 0.5, 0.5, 0.2471]]}}, "notes_on_the_results": {"notes": ["Through its 6 F, Cu shares corners with 4 Cu (Cu–F–Cu 180°) and 2 Zn. Through its 6 F, Zn shares corners with 2 Cu and 4 Zn (Zn–F–Zn 180°). That count leaves out Rb.", "The magnetic order is undecided, since the lowest states are too close to rank with confidence.", "The Cu ions lie on a symmetry axis and, by a rough count from the net moment, may have their d level partly filled, and no run started from a Jahn–Teller distortion that alternates from ion to ion. So r²SCAN could have missed a gap that needs such a distortion, or an order of the orbitals or charges.", "Its electrons could fill whole bands, but these overlap the next by at least 0.80 eV."]}, "run_times": {"relaxation_and_ground_state": ["The learned potential PET-MAD, first guess at the structure, which DFT may not use (10 atoms): 8 s on 4 vCPUs (AMD EPYC).", "r²SCAN single point, 11 runs: from 5 s (10 atoms, 128 k-points, light settings) to 26 s (10 atoms, 648 k-points, spin-polarised) on 4 vCPUs (Intel Xeon), summing to 2.5 min.", "r²SCAN single point, 3 runs (spin-polarised): from 10 s (40 atoms, 49 k-points, light settings) to 14 s (20 atoms, 324 k-points) on 16 vCPUs, summing to 34 s.", "r²SCAN relaxation (10 atoms, 294 k-points, spin-polarised, 6 steps): 18 s on 16 vCPUs (Intel Xeon).", "r²SCAN single point with band energies (20 atoms, 324 k-points, bands at 103 k-points, spin-polarised): 27 s on 16 vCPUs (Intel Xeon).", "Together these used 31 vCPU-minutes."]}}